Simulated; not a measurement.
{"formula": "SnO2", "space_group": "P4_2/mnm", "property": "point defect", "of": {"defect": "P on Sn's site"}, "method": {"name": "HSE06 supercell at one k-point, with the atoms relaxed from where r²SCAN left them after a search in PBEsol, and corrected for its size, with r²SCAN's changes of energy in a larger supercell of 144 atoms", "program": "VASP 6.6.1, with our DFT code for the band gap and the permittivities, and pydefect 0.10.1 for the correction", "known_error": "Twenty donors' levels were 0.13 eV from measured ones on average, but the eight deeper than 0.1 eV were 0.3 off and the worst 1.2; those tests had no larger supercell and no relaxation in the hybrid. This method failed a later check on impurities of many sorts, though it would have passed without the cases in Ge. It missed 11 of 52 measured levels, and we allowed at most a fifth. With each missed one put at a band edge, it was off by 17% of the gap on average, and a guess of mid-gap by 24%. That leaves out 54 more, which it hadn't settled or hadn't been run for. Of the 33 in hosts other than Ge it missed 2, and was off by 9%, against that guess's 24%."}, "notes": ["Charges from +1 to −1 were calculated, in a supercell of 72 atoms whose images lie 9.5 Å apart. There, at one mean-value k-point, away from Γ, VASP relaxed ten defect structures with PBEsol, and then, with r²SCAN, the best at each charge that the defect held. A relaxation stops, often at its first step in the second functional, once it is predicted to gain under 4 meV more in the first or 8 meV in the second, and that gain is counted. One that runs out of steps may have up to 50 meV left. The size correction (after Kumagai and Oba) uses a static permittivity of 9.6 to 11.9 by axis.", "Only the nearest neighbours are listed, so longer bonds may be left out.", "The remaining notes are on the crystal's structure and ground state.", "The gap of an oxide of Zn, Cd, In or tetravalent Sn in r²SCAN is often half the real one."], "caution": "Some of these results are doubtful; see the notes after them.", "values": {"host_band_gap_eV": 2.84, "stable_charges": [1, 0], "further_charges_may_be_stable": true, "transition_levels": [{"charges": "+1/0", "above_valence_band_eV": 2.81, "below_conduction_band_eV": 0.03, "kind": "shallow donor"}]}, "structure": {"cell": {"a": 4.76, "c": 3.201}, "sites": [["Sn", "2a", 0, 0, 0], ["O", "4f", 0.3059, 0.3059, 0]], "relaxed_in": "r²SCAN", "starting_structure": "a measured one from the Crystallography Open Database"}, "ground_state": {"method": "r²SCAN", "program": "our DFT code", "energy_above_hull_meV_per_atom": 0, "magnetic_order": "none"}, "notes_on_the_results": {"notes": ["VASP then relaxed the perfect cell and two of the defect's structures in HSE06, on the same lattice. The perfect cell's atoms hardly moved. The valence-band top is the perfect cell's highest level, moved by r²SCAN's step from its k-point to the true top, and the gap of 2.8 eV is HSE06's by our DFT code. These values leave out spin–orbit coupling, which hardly changes the ground state's gap.", "With r²SCAN, VASP also relaxed the states that are stable or nearly so in a larger supercell, of 144 atoms whose images lie 13.5 Å apart, and corrected them likewise. That changed their energies by −0.05 eV at +1. HSE06 wasn't run in that cell, and its energies at those charges are given the same changes.", "As the Fermi level rises through the gap, the defect's charge goes from +1 to 0. (+1/0) is shallow: no deeper state of its electron was found, and a hydrogen-like model with a calculated band mass of 0.22 free-electron masses binds it by roughly 0.025 eV. No negative state was found to be stable in the gap.", "Counting from the valence-band top, the study from r²SCAN's energies, in the same gap, has (+1/0) shallow, about 0.025 eV from the conduction-band bottom by a hydrogen-like model.", "At a charge of +1, it has 6 O at 1.77 to 1.81 Å, where Sn had 6 O at 2.06 Å.", "In HSE06 some of the charge is in a band at a charge of 0, so that state is left out.", "The defect's own relaxation in HSE06 gained 0.01 eV at +1.", "At a charge of −1 the extra electrons spread widely from each of the search's usual starting structures that settled in PBEsol, whose conduction band lies too low. So four distorted starting structures were relaxed again at a k-point where that band lies 1.65 eV higher. None gave a settled structure with those electrons localised in the gap. A DX centre isn't ruled out.", "These further numbers aren't settled. A state at a charge of 0 isn't counted, since some of the charge is in a band. If it is counted, then by HSE06's own states, at +1 and 0, (+1/0) lies 0.57 eV inside the conduction band. The energy of so spread an electron depends on the cell. At its one k-point, the perfect crystal's lowest empty level lies 1.02 eV above the conduction-band bottom, and the electron gains up to 0.15 eV by exchange with itself.", "A shallow level's depth isn't the hybrid's own, since the model takes its mass and permittivity from the study in r²SCAN. HSE06 often makes so wide a gap too narrow, by a few tenths of an eV or, in the widest, by over 2 eV, so levels may lie further from one edge or both than is given, and one just inside the true gap may be missed.", "The functionals r²SCAN and HSE06 agree that this defect can turn positive (a donor level), and that it is stable at a charge of +1 and 0. A level counts here however deep it is, and needn't dope the crystal. Further charges may be stable in each. The one level that can be compared is (+1/0): r²SCAN and HSE06 make it shallow by the same hydrogen-like model, and differ by under 1% of the gap. These results aren't independent: the hybrid starts from r²SCAN's structures and spins and tries no other charge, and r²SCAN takes HSE06's band edges. The defect wasn't calculated in DD-RSH-CAM.", "Across a series of dopants on Sn's site in this crystal, r²SCAN, HSE06 and DD-RSH-CAM only partly agree on the trend of the levels that all three give as values. Among 12 dopants, 15 pairs of those levels have the same charges and lie at least 5% of the gap apart in some functional, and all three put 10 of these pairs in the same order. That leaves out any level that one of them doesn't settle, on which they may agree less. On whether a dopant can turn positive, negative, both or neither anywhere in the gap, they agree for 8 of the 12 whose stable charges all three give."]}, "run_times": {"this_property": ["Our DFT code, r²SCAN single point (6 atoms, 175 k-points): 2 s on 4 vCPUs (AMD EPYC).", "Our DFT code, HSE06 single point (6 atoms, 175 k-points): 9 s on 16 vCPUs (AMD EPYC).", "Our DFT code, r²SCAN single point with band energies (6 atoms, 250 k-points, bands at 4 k-points): 5 s on 4 vCPUs (AMD EPYC).", "Our DFT code, r²SCAN DFPT Γ-point phonons, permittivity and Born charges with their ground state (6 atoms, 192 k-points, further k-points of its own for the field's response): 4 s on one H100 GPU.", "pydefect, finite-size charge corrections, 11 runs: 1 to 3 s each on 4 vCPUs (AMD EPYC), summing to 28 s.", "Its runs, timed or not, include those on the perfect crystal, and the semilocal search for the defect's structures."]}}